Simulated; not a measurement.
{"material": "amorphous SiO₂/largely crystalline HfO₂ with an oxide layer of 75% Pb and 25% Th", "family": "dipole layers between amorphous silica and largely crystalline hafnia", "design": {"dopant": "Pb", "codopant": "Th", "share": 25}, "added_cations_1e14_per_cm2": {"Pb": 5.44, "Th": 1.81}, "method": "Learned potentials made this structure. NEP89 quenched the two films, and PET-MAD relaxed them, and then, with every mass set to 25 u, melted the middle of the stack at 5000 K, held it at 3200 K for 4.5 ps, cooled it to 1400 K in 9 ps and then to 100 K, and relaxed it. r²SCAN at 500 eV (PAW, Γ point, dipole correction) then relaxed it for up to 12 steps, towards 0.12 eV/Å. Atoms tagged 0 stayed where the potentials put them, and those tagged 2 moved as one body. The undoped stacks' and crystalline oxides' values were calculated beforehand in the DFT code, with the same PAW files. A threshold shift is the vacuum step of a blank, which is the same stack with a layer of HfO₂, less this stack's.", "check_against_measurements": "This method missed its check: for six elements, differences between mean shifts were 0.32 V off, where 0.25 was allowed and predicting no change gives 0.44. That supports a large change's direction, and not its size. The other quantities are unchecked. No measured shift was compared for Pb. No measured shift was compared for Th.", "limits": "There is no silicon channel, gate metal or fixed charge, and the layer was put at the interface by hand. The potentials have no explicit long-range electrostatics. PET-MAD's energies favour large dipoles more than r²SCAN's do, so it probably exaggerates differences between layers. The slab's free faces can set its gap. The melt's height is fixed by an assumed volume for each oxide, which the added thickness mostly repeats.", "note": "This is one small glass. Its step scatters from glass to glass by 0.6 to 1.2 V, depending on the layer, so only the mean of many is a prediction. A state's shares are as the DFT code divides it among the atoms, and another division would give other shares.", "zero_of_the_shifts": "The blank only adds HfO₂ to HfO₂, which should shift nothing, yet its vacuum step lies 0.26 ± 0.05 V from that of the stack with no layer, for an unknown cause. So the zero of these shifts is unsure by about that much, and those from the blank were mostly more negative than the measured ones.", "threshold_shift_of_all_cells_V": {"mean": -0.705, "standard_error": 0.078, "cells": 128, "mean_from_the_stack_with_no_layer": -0.44}, "r2SCAN": {"vacuum_step_hafnia_less_silica_eV": -1.647, "slab_gap_eV": 2.64, "highest_filled_state_shares": {"O": 0.66, "Si": 0.01, "Hf": 0.01, "Th": 0.05, "Pb": 0.27}, "lowest_empty_state_shares": {"O": 0.37, "Si": 0.0, "Hf": 0.29, "Th": 0.0, "Pb": 0.33}, "threshold_shift_V": 0.477, "largest_force_left_eV_per_angstrom": 0.185, "dopants": {"Pb": {"effective_coordination_number": 3.53, "oxygen_bond_angstrom": 2.343, "share_of_its_oxygens_on_Si": 0.29, "share_of_its_oxygens_on_Hf": 0.67}, "Th": {"effective_coordination_number": 4.95, "oxygen_bond_angstrom": 2.288, "share_of_its_oxygens_on_Si": 0.64, "share_of_its_oxygens_on_Hf": 0.27}}, "Si_O_Si_bridges": 40, "oxygens_on_one_Si": 16, "O_O_bonds": 0}, "structure_from_the_learned_potentials": {"cell_angstrom": [10.5, 10.5, 29.0], "elements": "O O O O O Si Si O O O O O O O Si O O Si O O O Si Si Si Si O O Si O O O Si O Si O O O O O O O Si O O O Si O Si O O Si Si O O Si O Si O O Si Si O O O Si O Si O O Si O Si Hf Hf Hf Hf Hf O O O O Hf O O Hf O Hf Hf Hf O O O O Hf O Hf O O O O O O O O O O O O O O O Hf Hf O Hf O Hf O O O Hf O Hf O O O O Hf O Hf O Hf Hf Hf O O O O O O O O O Hf O O Th O O Pb Pb O Pb O Pb Pb O O O O Pb Th", "tags": "111011110011111000011110100010110000011011011000010000010010110001100001212121212122212122111222111222212211211212212212111122111111212212212211111111111111111111", "positions_angstrom": [[5.064, 10.481, 11.516], [2.497, 7.459, 10.117], [2.337, 4.5, 9.689], [6.349, 4.383, 5.484], [6.989, 8.799, 9.193], [3.373, 7.123, 11.477], [3.028, 3.274, 10.543], [4.927, 6.722, 11.069], [3.03, 7.819, 5.836], [0.044, 4.913, 8.214], [10.356, 0.447, 9.517], [9.891, 1.92, 11.759], [7.928, 0.826, 10.448], [6.727, 4.835, 11.215], [3.517, 10.056, 11.781], [4.617, 9.996, 6.004], [5.6, 1.878, 5.49], [1.66, 4.864, 8.27], [2.139, 3.711, 7.238], [2.701, 5.968, 12.378], [7.654, 6.993, 10.945], [5.988, 3.404, 11.236], [2.492, 8.832, 9.208], [7.954, 4.515, 5.748], [6.318, 6.202, 10.442], [3.749, 8.804, 8.185], [10.024, 2.492, 7.17], [2.183, 3.877, 5.617], [4.383, 3.799, 11.389], [4.959, 3.397, 7.563], [1.431, 1.396, 18.084], [9.372, 1.51, 10.294], [3.728, 3.622, 5.187], [8.817, 10.15, 5.884], [9.662, 0.844, 5.152], [1.021, 2.878, 5.022], [1.15, 9.013, 8.182], [0.14, 1.917, 15.813], [6.322, 6.309, 8.838], [2.187, 6.271, 7.675], [2.031, 2.866, 11.689], [7.376, 9.456, 15.037], [5.723, 0.973, 7.962], [9.493, 8.515, 9.728], [2.706, 10.008, 10.317], [6.803, 7.678, 8.035], [1.872, 5.429, 5.209], [10.202, 9.527, 8.666], [5.679, 7.827, 6.866], [2.865, 0.496, 12.891], [5.149, 3.364, 5.935], [10.038, 2.383, 5.542], [9.385, 9.998, 7.385], [8.171, 4.303, 7.363], [5.798, 0.552, 6.38], [3.659, 2.191, 9.486], [9.48, 3.697, 8.111], [8.848, 3.365, 5.002], [1.205, 4.258, 17.213], [4.233, 8.568, 6.671], [8.037, 8.532, 10.458], [9.24, 2.979, 9.522], [7.244, 10.468, 6.001], [8.555, 5.945, 5.231], [9.135, 7.288, 5.951], [6.482, 2.499, 12.428], [5.092, 2.268, 8.699], [8.223, 7.359, 7.31], [0.26, 7.228, 6.128], [1.817, 6.752, 6.164], [8.934, 8.699, 5.149], [0.344, 0.816, 16.987], [0.952, 1.337, 23.562], [2.535, 3.067, 18.502], [3.546, 3.087, 22.477], [10.422, 8.262, 19.874], [8.794, 6.587, 22.454], [3.702, 3.051, 20.312], [2.43, 4.836, 22.182], [0.315, 3.971, 14.218], [7.675, 4.838, 22.169], [6.633, 4.036, 15.811], [4.917, 3.091, 23.951], [7.359, 10.081, 23.987], [6.211, 1.336, 23.573], [8.994, 10.164, 20.319], [3.547, 6.589, 22.474], [9.965, 3.873, 16.009], [8.792, 10.087, 22.453], [2.103, 3.085, 23.998], [0.951, 6.519, 19.297], [9.296, 8.475, 18.282], [5.247, 2.702, 15.432], [6.212, 4.837, 23.571], [10.161, 3.087, 23.929], [0.956, 4.834, 23.564], [3.633, 4.795, 18.287], [6.235, 3.282, 20.037], [0.121, 10.175, 13.504], [4.956, 1.343, 21.992], [4.957, 8.337, 21.99], [7.36, 6.587, 23.985], [2.102, 6.587, 23.991], [4.242, 10.09, 20.258], [7.676, 8.336, 22.166], [10.203, 1.34, 21.972], [0.684, 9.868, 16.5], [1.056, 3.164, 19.902], [10.204, 8.341, 21.974], [6.371, 4.462, 17.777], [4.123, 1.789, 18.111], [6.213, 8.334, 23.569], [5.023, 4.894, 19.772], [7.36, 3.088, 23.987], [0.955, 8.338, 23.562], [6.225, 6.472, 19.739], [3.545, 10.09, 22.474], [4.916, 10.09, 23.946], [3.76, 6.657, 20.316], [2.101, 10.088, 23.995], [6.849, 0.495, 12.11], [9.124, 6.546, 20.358], [5.076, 1.478, 19.843], [6.849, 1.195, 18.848], [10.162, 6.588, 23.928], [4.916, 6.589, 23.95], [7.237, 10.112, 16.524], [5.042, 8.192, 20.016], [9.547, 0.996, 18.096], [7.978, 10.031, 18.391], [9.189, 4.623, 18.196], [10.299, 4.85, 19.846], [8.793, 3.088, 22.454], [0.127, 1.139, 19.905], [2.428, 1.339, 22.179], [10.204, 4.835, 21.976], [9.014, 3.036, 20.266], [2.431, 8.341, 22.181], [4.954, 4.842, 21.991], [1.06, 9.914, 19.961], [10.16, 10.093, 23.928], [7.675, 1.336, 22.176], [7.137, 0.232, 14.07], [7.744, 3.075, 18.634], [6.295, 8.287, 14.683], [8.715, 8.524, 14.932], [0.891, 1.572, 13.324], [8.14, 2.852, 16.571], [3.478, 8.503, 12.312], [4.872, 0.714, 16.09], [2.191, 6.29, 17.465], [8.401, 5.124, 15.346], [3.853, 4.368, 13.724], [9.683, 6.658, 13.147], [7.709, 6.68, 17.997], [0.46, 8.451, 14.667], [7.81, 9.177, 11.903], [6.168, 2.769, 9.776], [6.427, 8.883, 18.815], [5.862, 5.252, 14.346], [0.356, 5.087, 12.145], [7.656, 6.783, 13.656]]}, "structure_after_r2SCAN": {"cell_angstrom": [10.5, 10.5, 29.0], "elements": "O O O O O Si Si O O O O O O O Si O O Si O O O Si Si Si Si O O Si O O O Si O Si O O O O O O O Si O O O Si O Si O O Si Si O O Si O Si O O Si Si O O O Si O Si O O Si O Si Hf Hf Hf Hf Hf O O O O Hf O O Hf O Hf Hf Hf O O O O Hf O Hf O O O O O O O O O O O O O O O Hf Hf O Hf O Hf O O O Hf O Hf O O O O Hf O Hf O Hf Hf Hf O O O O O O O O O Hf O O Th O O Pb Pb O Pb O Pb Pb O O O O Pb Th", "tags": "111011110011111000011110100010110000011011011000010000010010110001100001212121212122212122111222111222212211211212212212111122111111212212212211111111111111111111", "positions_angstrom": [[5.138, 10.551, 11.402], [2.378, 7.527, 10.117], [2.354, 4.482, 9.681], [6.349, 4.383, 5.484], [6.95, 8.819, 9.154], [3.27, 7.173, 11.446], [2.928, 3.152, 10.464], [4.764, 6.726, 10.929], [3.03, 7.819, 5.836], [0.044, 4.913, 8.214], [10.364, 0.437, 9.532], [9.391, 1.639, 11.785], [7.788, 0.826, 9.987], [6.532, 4.911, 11.237], [3.611, 10.092, 11.718], [4.617, 9.996, 6.004], [5.6, 1.878, 5.49], [1.66, 4.864, 8.27], [2.139, 3.711, 7.238], [2.573, 6.046, 12.354], [7.483, 7.084, 10.934], [5.84, 3.448, 11.291], [2.483, 8.875, 9.195], [7.954, 4.515, 5.748], [6.185, 6.252, 10.387], [3.749, 8.804, 8.185], [10.024, 2.492, 7.17], [2.183, 3.877, 5.617], [4.2, 3.656, 11.462], [4.959, 3.397, 7.563], [1.38, 1.119, 17.523], [9.249, 1.46, 10.167], [3.728, 3.622, 5.187], [8.817, 10.15, 5.884], [9.662, 0.844, 5.152], [1.021, 2.878, 5.022], [1.15, 9.013, 8.182], [0.012, 1.714, 15.312], [6.312, 6.293, 8.797], [2.187, 6.271, 7.675], [1.785, 2.599, 11.399], [7.291, 9.317, 14.62], [5.723, 0.973, 7.962], [9.469, 8.465, 9.658], [2.745, 10.063, 10.294], [6.803, 7.678, 8.035], [1.872, 5.429, 5.209], [10.202, 9.527, 8.666], [5.679, 7.827, 6.866], [3.044, 0.551, 12.901], [5.149, 3.364, 5.935], [10.038, 2.383, 5.542], [9.385, 9.998, 7.385], [8.171, 4.303, 7.363], [5.798, 0.552, 6.38], [3.614, 2.13, 9.403], [9.48, 3.697, 8.111], [8.848, 3.365, 5.002], [1.125, 3.993, 16.804], [4.233, 8.568, 6.671], [8.022, 8.563, 10.39], [9.297, 2.997, 9.548], [7.244, 10.468, 6.001], [8.555, 5.945, 5.231], [9.135, 7.288, 5.951], [6.513, 2.595, 12.439], [5.073, 2.258, 8.688], [8.223, 7.359, 7.31], [0.26, 7.228, 6.128], [1.817, 6.752, 6.164], [8.934, 8.699, 5.149], [0.285, 0.576, 16.438], [0.955, 0.992, 22.994], [2.547, 2.74, 17.974], [3.549, 2.742, 21.909], [10.445, 7.96, 19.312], [8.798, 6.242, 21.886], [3.689, 2.717, 19.756], [2.433, 4.491, 21.614], [0.315, 3.855, 13.878], [7.678, 4.493, 21.602], [6.499, 3.704, 15.354], [4.92, 2.746, 23.383], [7.362, 9.736, 23.419], [6.214, 0.99, 23.006], [9.026, 9.819, 19.784], [3.55, 6.244, 21.907], [9.852, 3.655, 15.59], [8.796, 9.742, 21.885], [2.107, 2.74, 23.43], [0.96, 6.208, 18.764], [9.356, 8.191, 17.704], [4.953, 2.548, 14.974], [6.215, 4.492, 23.003], [10.164, 2.742, 23.361], [0.959, 4.489, 22.996], [3.613, 4.464, 17.715], [6.208, 2.929, 19.529], [0.445, 9.7, 12.728], [4.96, 0.998, 21.424], [4.96, 7.992, 21.422], [7.363, 6.242, 23.417], [2.105, 6.242, 23.423], [4.184, 9.746, 19.716], [7.679, 7.991, 21.598], [10.207, 0.995, 21.404], [0.705, 9.749, 15.739], [1.066, 2.825, 19.398], [10.207, 7.996, 21.406], [6.305, 4.137, 17.314], [4.072, 1.432, 17.56], [6.216, 7.989, 23.001], [5.022, 4.544, 19.198], [7.363, 2.743, 23.419], [0.959, 7.993, 22.994], [6.186, 6.135, 19.259], [3.548, 9.745, 21.906], [4.919, 9.745, 23.378], [3.721, 6.293, 19.758], [2.104, 9.742, 23.427], [6.956, 0.642, 11.839], [9.117, 6.209, 19.768], [5.038, 1.12, 19.253], [6.856, 0.851, 18.403], [10.166, 6.243, 23.36], [4.919, 6.244, 23.382], [7.111, 9.813, 16.141], [4.966, 7.858, 19.45], [9.518, 0.666, 17.553], [7.964, 9.698, 17.904], [9.149, 4.288, 17.671], [10.344, 4.507, 19.267], [8.796, 2.743, 21.886], [0.129, 0.83, 19.353], [2.431, 0.994, 21.611], [10.207, 4.49, 21.408], [9.027, 2.688, 19.713], [2.434, 7.996, 21.613], [4.957, 4.497, 21.423], [1.076, 9.606, 19.386], [10.163, 9.748, 23.36], [7.678, 0.991, 21.608], [6.995, 0.21, 13.826], [7.697, 2.721, 18.138], [6.183, 8.197, 14.22], [8.649, 8.434, 14.466], [0.774, 1.214, 13.0], [8.033, 2.536, 16.079], [3.535, 8.549, 12.266], [4.635, 0.424, 15.108], [2.2, 5.987, 16.92], [8.27, 4.844, 14.907], [3.573, 4.381, 13.755], [9.556, 6.479, 12.82], [7.74, 6.365, 17.599], [0.418, 8.086, 14.127], [7.914, 9.349, 11.75], [6.054, 2.807, 9.837], [6.496, 8.518, 18.446], [5.649, 5.159, 14.198], [0.288, 4.955, 11.88], [7.522, 6.564, 13.434]]}, "run_times": ["melt and quench of 2 cells with the learned potential PET-MAD, 64 runs (162 atoms): 2,107 to 6,017 s each on 4 vCPUs (AMD EPYC, Intel Xeon).", "r²SCAN relaxation, 128 runs (162 atoms): 150 to 1,161 s each on 16 vCPUs (AMD EPYC, Intel Xeon).", "HSE06 single point, 4 runs (162 atoms): 513 to 1,019 s each on 16 vCPUs (AMD EPYC, Intel Xeon)."]}